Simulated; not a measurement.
{"formula": "YAlO3", "space_group": "Pnma", "property": "Bader charges", "method": {"name": "r²SCAN, with Bader's analysis of the density", "program": "our DFT code", "known_error": "In our tests on over 100 crystals, our DFT code's and VASP's mean charges of an element differed by 0.01 e in the median, and by about 0.3 e at most, in perchlorates, where our DFT code's match a calculation with all the electrons."}, "notes": ["A Bader charge is not an oxidation state: in a salt it's usually smaller, and in an alloy it also counts how the atoms share the space.", "Our own script averages the atoms' charges, and gives any maximum of the density on a bond between two like atoms of a non-metal or metalloid to those atoms.", "The remaining notes are on the crystal's structure and ground state.", "The gap in r²SCAN is typically 20 to 30% too narrow, by our tests."], "values": {"mean_charges_e": {"Y": 2.24, "Al": 2.59, "O": -1.61}, "mean_basin_volumes_Å3": {"Y": 11.7, "Al": 3.1, "O": 12.0}}, "structure": {"cell": {"a": 5.326, "b": 7.378, "c": 5.18}, "sites": [["Y", "4c", 0.0528, 0.25, 0.4879], ["Al", "4a", 0, 0, 0], ["O", "4c", 0.4783, 0.25, 0.584], ["O", "8d", 0.2066, 0.5443, 0.7063]], "relaxed_in": "r²SCAN", "starting_structure": "a calculated one from the Materials Project"}, "ground_state": {"method": "r²SCAN", "program": "our DFT code", "energy_above_hull_meV_per_atom": 0, "magnetic_order": "none"}, "run_times": {"this_property": ["Our DFT code, r²SCAN single point with Bader charges (20 atoms, 200 k-points): 23 s on 4 vCPUs (Intel Xeon)."]}}